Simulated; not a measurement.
{"formula": "NH4Ti(C2O4)2·2H2O", "space_group": "P6_422", "property": "electric field gradients and quadrupole couplings", "method": {"name": "r²SCAN+U+rVV10 (U = 1.4 eV on Ti)", "program": "dft", "known_error": "In our tests on 74 crystals, none a known magnet or with a U, 83 quadrupole couplings lay typically 10% from the measured ones, but small ones can be far off, and in four salts with nearly degenerate d orbitals Fe's Mössbauer splittings were mostly 1.6 to 3 times too large."}, "notes": ["The gradients are for atoms at rest. Vzz is the tensor's principal value of largest size. A coupling is the size of eQVzz/h, for the isotope's tabulated quadrupole moment Q (Stone, IAEA, INDC(NDS)-0833, 2021). A site's number counts its element's sites in the structure's order.", "The gradients are those of the magnetic state, whose order, uneven filling of the orbitals or slight distortion can give a site a gradient or an asymmetry that the structure's symmetry forbids. Where it makes a site's atoms differ, the largest is given. An NQR line leaves out the hyperfine field of that order, which would split it.", "Our tests had no ²H, and no ¹⁴N in a molecule. Where water or a CH₃, NH₃ or NH₄ group turns, a measured coupling is an average, and can be far smaller.", "The remaining notes are on the crystal's structure and ground state.", "r²SCAN+U+rVV10 can choose the wrong magnetic order, or give one to a crystal that really has none.", "A U can give moments to a compound with one d electron that really has none, as it does the metal SrVO₃, and VO₂, whose ions really pair."], "caution": "Some of these results are doubtful; see the notes after them.", "values": {"sites": {"N": {"Vzz_1e21_V_per_m2": -0.27, "asymmetry": 0.4, "Vzz_axis": "at right angles to c", "isotope": "14N", "quadrupole_coupling_size_MHz": 0.131, "highest_NQR_line_MHz": 0.112}, "H1": {"Vzz_1e21_V_per_m2": 2.83, "asymmetry": 0.03, "isotope": "2H", "quadrupole_coupling_size_MHz": 0.196, "highest_NQR_line_MHz": 0.149}, "H2": {"Vzz_1e21_V_per_m2": 3.73, "asymmetry": 0.12, "isotope": "2H", "quadrupole_coupling_size_MHz": 0.258, "highest_NQR_line_MHz": 0.201}, "Ti": {"Vzz_1e21_V_per_m2": -7.65, "asymmetry": 0.67, "isotope": "49Ti", "quadrupole_coupling_size_MHz": 45.7, "highest_NQR_line_MHz": 9.32}, "C1": {"Vzz_1e21_V_per_m2": 3.51, "asymmetry": 0.34}, "C2": {"Vzz_1e21_V_per_m2": 3.58, "asymmetry": 0.37}, "O1": {"Vzz_1e21_V_per_m2": -13.5, "asymmetry": 0.84, "isotope": "17O", "quadrupole_coupling_size_MHz": 8.35, "highest_NQR_line_MHz": 2.27}, "O2": {"Vzz_1e21_V_per_m2": -10.6, "asymmetry": 0.68, "isotope": "17O", "quadrupole_coupling_size_MHz": 6.55, "highest_NQR_line_MHz": 1.83}, "O3": {"Vzz_1e21_V_per_m2": -10.2, "asymmetry": 0.76, "isotope": "17O", "quadrupole_coupling_size_MHz": 6.32, "highest_NQR_line_MHz": 1.74}}}, "structure": {"cell": {"a": 8.891, "c": 10.885}, "sites": [["N", "3a", 0, 0, 0], ["H", "12k", 0.0261, 0.105, 0.721], ["H", "12k", 0.101, 0.3639, 0.8203], ["Ti", "3c", 0.5, 0, 0], ["C", "6j", 0.211, 0.422, 0.5], ["C", "6j", 0.3091, 0.6182, 0.5], ["O", "6h", 0.2494, 0, 0.5], ["O", "12k", 0.0753, 0.3487, 0.4369], ["O", "12k", 0.2386, 0.5498, 0.2244]], "relaxed_in": "r²SCAN+U+rVV10 (U = 1.4 eV on Ti)", "starting_structure": "a measured one from the Crystallography Open Database"}, "ground_state": {"method": "r²SCAN+U+rVV10", "program": "dft", "energy_above_hull_meV_per_atom": 64, "magnetic_order": "antiferromagnetic"}, "notes_on_the_results": {"notes": ["By Löwdin's projections, N's p orbital along the axis of Vzz holds 1.42 electrons, and the two across it 1.41 each on average. These counts move charge from anions to cations, so they compare only between sites with like neighbours, and to about 0.03 electron. In our tests an imbalance of under 0.2 electron followed the gradient poorly.", "Where the asymmetry is near 1, Vzz's sign and axis say little.", "The remaining notes are on the crystal's structure and ground state.", "The electrons with a U may settle in several states, and this is the lowest that a search found in this cell."]}, "run_times": {"this_property": ["r²SCAN+U+rVV10 single point with electric field gradients (144 atoms, 50 k-points, spin-polarised): 4.9 min on 16 vCPUs (AMD EPYC).", "r²SCAN+U+rVV10 single point (144 atoms, 50 k-points, spin-polarised): 6.4 min on 16 vCPUs (AMD EPYC).", "Together these used 3.0 vCPU-hours."]}}